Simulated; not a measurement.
{"material": "RhO₂ on 3C-SiC(110)", "family": "contacts to silicon carbide", "design": {"semiconductor": "3C-SiC", "face": "(110)", "contact": "RhO2"}, "name": "RhO₂ on 3C-SiC(110)", "semiconductor": "3C-SiC", "semiconductor_face": "(110)", "contact": "RhO2", "contact_structure": "relaxed from COD 1538934", "contact_space_group": "P4_2/mnm", "spin": "none, so any magnetic order is left out", "terminating_element": null, "segregated_element": null, "method": "Periodic cells of alternating semiconductor and contact, each with two interfaces and its own orientation of the contact, which takes the strain. The learned potential PET-MAD chose each cell's endings and arrangement. Our DFT code then relaxed all but the semiconductor's middle in r²SCAN (PAW, 480 eV). A barrier joins r²SCAN's Fermi level to the bulk's HSE06 band edges through the electrostatic potential in that middle, with spin–orbit coupling in the valence edge. It and the interface energy are means of the cell's two interfaces. The interface energy is against the bulk semiconductor and the strained contact, whose strain energy is the learned potential's, at the chemical potentials given, which are in the middle of any range that is left free, and against the pure element for any added atoms. That with no reservoir has each cell at the potentials that favour it least, of those that the two crystals allow. A relaxation has settled once its forces are under 0.12 eV/Å and the next step promises under 0.03 eV, or once they are under 0.35 eV/Å and two steps have gained under 0.03 eV.", "check_against_measurements": {"summary": "This method failed its comparison with measurements on such contacts. Against 8 published barriers of cleanly laid or reacted contacts on bare 6H-SiC, it was 0.39 eV off (root mean square), and 0.18 eV too high on average. Seven more, on oxygen-covered 3C-SiC, were 0.71 eV too low. Over all 15, the difference between two contacts was 0.51 eV off, which is worse than the 0.41 eV of predicting none, and had the right sign in only 12 of 23 pairs that differ by 0.2 eV or more. Most compounds, and interface energies, are unchecked. The calculated gaps are 0.11 to 0.14 eV under the measured ones in Hara's thesis (Kyoto University). So these values are this method's, and aren't known to be a real contact's.", "properties": {}}, "notes": ["every interface is clean and at 0 K; the search lets the outer 3 to 4 Å of each crystal mix, which for a reactive metal can take up most or all of the contact, as that may be only 11 Å thick", "the search is short and can miss the lowest arrangement, and the barriers have no image lowering or band bending", "the k-mesh is shifted to leave out the zone's centre, so states at a band's very edge aren't sampled; a negative barrier means that the Fermi level lies in the band, and its size is rough", "VASP supplied the band edges' small steps from the k-mesh to the true extrema, and the spin–orbit shift"], "caution": "Some of these results are doubtful; see the notes after them.", "electron_barrier_eV": 0.87, "hole_barrier_eV": 1.35, "hse06_band_gap_eV": 2.22, "interface_energy_J_per_m2": -7.26, "interface_energy_with_no_reservoir_J_per_m2": -5.56, "values_are": "means over the cells", "cells_without_a_result": 0, "barrier_standard_error_eV": 0.42, "barrier_standard_error_is": "from the difference between a cell's two interfaces", "chemical_potentials_against_the_elements_eV": {"Si": -0.36, "C": -0.36, "Rh": -1.43, "O": -0.71}, "cells": [{"contact_face": "(100)", "contact_strains_percent": [-0.3, -2.9], "area_angstrom2": 26.8, "formula": "C24O25Rh10Si30", "electron_barrier_eV": 0.87, "hole_barrier_eV": 1.35, "interface_energy_J_per_m2": -7.26, "rough_electron_barriers_at_the_semiconductors_upper_and_lower_faces_from_the_field_in_its_middle_eV": [0.45, 1.29], "k_mesh": [6, 6, 1], "largest_force_eV_per_angstrom": 0.161, "relaxation_settled": true, "thickest_mixed_layer_angstrom": 4.2, "contact_atoms": 35, "contact_atoms_over_3.6_angstrom_from_the_semiconductors": 10, "structure_from_the_learned_potential": {"lattice_angstrom": [[3.079, 4.354, 0.0], [-3.079, 4.354, 0.0], [0.243, 3.141, 36.698]], "species": ["Rh", "O", "Rh", "O", "O", "Si", "O", "O", "Si", "O", "O", "Si", "O", "O", "Si", "Si", "C", "C", "Si", "C", "Si", "C", "Si", "C", "Si", "C", "Si", "C", "Si", "C", "Si", "C", "Si", "C", "Si", "C", "Si", "C", "Si", "C", "Si", "C", "Si", "C", "Si", "C", "Si", "C", "Si", "C", "Si", "C", "Si", "C", "C", "Si", "C", "Si", "Si", "Si", "C", "C", "O", "O", "Si", "Si", "O", "O", "O", "Rh", "Rh", "Si", "O", "O", "O", "Rh", "Rh", "O", "O", "O", "O", "Rh", "Rh", "O", "O", "O", "O", "Rh", "Rh"], "cartesian_positions_angstrom": [[-1.653, 3.63, -16.011], [0.022, 4.654, -15.677], [1.697, 3.604, -15.981], [-0.023, 0.872, -15.333], [1.654, 2.624, -14.242], [0.344, 1.744, -13.991], [-1.002, 2.726, -13.74], [-2.513, 4.921, -12.884], [-1.612, 3.628, -12.475], [0.512, 6.929, -11.692], [-0.301, 4.262, -11.702], [0.044, 5.611, -10.841], [-1.343, 5.855, -10.01], [1.279, 5.45, -9.774], [1.555, 2.265, -8.566], [1.508, 6.498, -8.498], [-0.032, 3.091, -8.338], [0.018, 7.512, -8.255], [-0.016, 4.322, -6.972], [-1.526, 5.449, -6.97], [0.01, 0.025, -6.933], [1.523, 5.405, -6.919], [-1.533, 6.534, -5.413], [0.006, 7.624, -5.364], [-1.546, 2.168, -5.401], [-0.006, 3.259, -5.376], [-3.079, 4.354, -3.848], [-1.539, 5.442, -3.848], [0.0, 4.354, -3.848], [1.539, 5.442, -3.848], [-1.539, 6.531, -2.309], [0.0, 7.619, -2.309], [-1.539, 2.177, -2.309], [0.0, 3.265, -2.309], [-3.079, 4.354, -0.77], [-1.539, 5.442, -0.77], [0.0, 4.354, -0.77], [1.539, 5.442, -0.77], [-1.539, 6.531, 0.77], [0.0, 7.619, 0.77], [-1.539, 2.177, 0.77], [0.0, 3.265, 0.77], [-3.079, 4.354, 2.309], [-1.539, 5.442, 2.309], [0.0, 4.354, 2.309], [1.539, 5.442, 2.309], [-1.539, 6.531, 3.848], [0.0, 7.619, 3.848], [-1.539, 2.177, 3.848], [0.0, 3.265, 3.848], [-3.081, 4.355, 5.381], [-1.536, 5.439, 5.401], [0.002, 4.351, 5.378], [1.538, 5.444, 5.4], [0.003, 3.255, 6.904], [-1.541, 2.188, 6.938], [-0.002, 7.628, 6.93], [-1.536, 6.513, 6.952], [0.032, 4.322, 8.432], [0.022, 0.045, 8.432], [1.538, 5.442, 8.489], [-1.519, 5.414, 8.548], [0.325, 3.222, 9.627], [-0.004, 7.611, 9.693], [-1.419, 6.625, 10.127], [1.249, 6.113, 10.224], [-0.191, 5.598, 10.796], [-0.616, 1.132, 11.102], [1.263, 2.766, 11.817], [-2.281, 4.707, 12.465], [-0.888, 2.451, 12.648], [-0.63, 7.436, 12.953], [0.374, 6.175, 13.34], [-1.213, 3.941, 13.944], [1.741, 3.686, 14.27], [0.26, 4.863, 14.978], [0.257, 0.4, 15.064], [-1.302, 5.846, 15.656], [1.82, 5.845, 15.682], [0.235, 3.682, 16.566], [0.242, 8.022, 16.659], [1.768, 2.601, 17.284], [-1.278, 2.622, 17.292], [0.242, 1.575, 18.023], [0.25, 5.994, 18.027], [1.697, 3.571, 19.08], [-1.225, 3.615, 19.062], [0.236, 5.082, 19.667], [0.25, 0.474, 19.593]]}, "structure_relaxed_in_r2scan": {"lattice_angstrom": [[3.079, 4.354, 0.0], [-3.079, 4.354, 0.0], [0.1, 3.096, 36.669]], "species": ["Rh", "O", "Rh", "O", "O", "Si", "O", "O", "Si", "O", "O", "Si", "O", "O", "Si", "Si", "C", "C", "Si", "C", "Si", "C", "Si", "C", "Si", "C", "Si", "C", "Si", "C", "Si", "C", "Si", "C", "Si", "C", "Si", "C", "Si", "C", "Si", "C", "Si", "C", "Si", "C", "Si", "C", "Si", "C", "Si", "C", "Si", "C", "C", "Si", "C", "Si", "Si", "Si", "C", "C", "O", "O", "Si", "Si", "O", "O", "O", "Rh", "Rh", "Si", "O", "O", "O", "Rh", "Rh", "O", "O", "O", "O", "Rh", "Rh", "O", "O", "O", "O", "Rh", "Rh"], "cartesian_positions_angstrom": [[-1.533, 3.769, -15.966], [0.145, 4.696, -15.663], [1.764, 3.522, -15.952], [-0.03, 0.877, -15.339], [1.669, 2.583, -14.222], [0.324, 1.745, -13.993], [-0.989, 2.781, -13.77], [-2.55, 4.928, -12.876], [-1.612, 3.654, -12.484], [0.541, 6.934, -11.703], [-0.304, 4.292, -11.719], [0.044, 5.635, -10.85], [-1.353, 5.903, -10.045], [1.254, 5.447, -9.763], [1.552, 2.274, -8.585], [1.494, 6.473, -8.474], [-0.046, 3.083, -8.344], [0.019, 7.512, -8.272], [-0.014, 4.316, -6.964], [-1.532, 5.456, -6.98], [0.006, 0.01, -6.93], [1.526, 5.394, -6.918], [-1.535, 6.537, -5.413], [0.007, 7.62, -5.367], [-1.546, 2.163, -5.397], [-0.011, 3.258, -5.378], [-3.079, 4.354, -3.848], [-1.539, 5.442, -3.848], [0.0, 4.354, -3.848], [1.539, 5.442, -3.848], [-1.539, 6.531, -2.309], [0.0, 7.619, -2.309], [-1.539, 2.177, -2.309], [0.0, 3.265, -2.309], [-3.079, 4.354, -0.77], [-1.539, 5.442, -0.77], [0.0, 4.354, -0.77], [1.539, 5.442, -0.77], [-1.539, 6.531, 0.77], [0.0, 7.619, 0.77], [-1.539, 2.177, 0.77], [0.0, 3.265, 0.77], [-3.079, 4.354, 2.309], [-1.539, 5.442, 2.309], [0.0, 4.354, 2.309], [1.539, 5.442, 2.309], [-1.539, 6.531, 3.848], [0.0, 7.619, 3.848], [-1.539, 2.177, 3.848], [0.0, 3.265, 3.848], [-3.081, 4.355, 5.384], [-1.535, 5.439, 5.398], [0.002, 4.351, 5.378], [1.537, 5.446, 5.401], [0.004, 3.259, 6.902], [-1.54, 2.192, 6.942], [-0.005, 7.63, 6.935], [-1.538, 6.515, 6.952], [0.034, 4.319, 8.432], [0.025, 0.045, 8.437], [1.539, 5.446, 8.487], [-1.52, 5.415, 8.541], [0.35, 3.224, 9.62], [0.02, 7.605, 9.711], [-1.423, 6.616, 10.122], [1.214, 6.112, 10.206], [-0.213, 5.569, 10.789], [-0.637, 1.178, 11.106], [1.275, 2.763, 11.808], [-2.317, 4.754, 12.452], [-0.926, 2.506, 12.624], [-0.637, 7.461, 12.945], [0.354, 6.196, 13.348], [-1.226, 3.982, 13.952], [1.726, 3.718, 14.26], [0.245, 4.89, 14.965], [0.258, 0.432, 15.038], [-1.303, 5.881, 15.646], [1.82, 5.857, 15.669], [0.217, 3.682, 16.528], [0.27, 8.018, 16.603], [1.779, 2.66, 17.255], [-1.271, 2.624, 17.268], [0.281, 1.612, 17.981], [0.21, 6.012, 17.992], [1.709, 3.71, 19.072], [-1.233, 3.514, 19.063], [0.094, 5.091, 19.63], [0.307, 0.454, 19.53]]}}], "notes_on_the_results": {"notes": ["in its cell the two crystals have mixed, so the interface isn't abrupt: the barrier there is that of the mixed layer found, and not of the contact's own crystal and face, and the interface energy includes the heat of that reaction, as far as this thin cell and short search let it go", "the search could add or remove atoms at the chemical potentials given, as if from a reservoir, and the interface energy includes what that gained; had the two crystals been their only source, with pure elements left over, the same cells would give −5.56 J/m², or less if those elements reacted in turn"]}, "run_times": ["structure search with the learned potential PET-MAD, 3 runs (89 to 135 atoms): 412 to 543 s each on 16 vCPUs (AMD EPYC, Intel Xeon).", "r²SCAN relaxation in our DFT code (89 atoms): 246 s on 16 vCPUs (Intel Xeon).", "r²SCAN single point in our DFT code (89 atoms): 265 s on 16 vCPUs (Intel Xeon)."]}